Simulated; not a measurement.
{"formula": "SrLaFeRuO6", "space_group": "Pc", "property": "electronic permittivity and Born charges", "method": {"name": "HSE06 perturbation theory, with the ions held, on the structure from r²SCAN+U (U = 2.5 eV on Fe), in its magnetic order", "program": "dft", "known_error": "In our tests of HSE06 on 15 magnetic insulators, beside four in which it gave no value or didn't finish, the electronic permittivity was typically 6% from the measured one, and no crystal's mean error was much over 10%, except in two compounds of Eu, whose values were 20 and 51% too high, but no tested crystal had a moment on a 4d or 5d metal."}, "notes": ["The indices and the reflectance, at normal incidence, hold well below the gap and above the vibrations, and the polarisability is by Clausius and Mossotti's relation. A single permittivity is a mean over directions, and the single index and the reflectance follow from the mean electronic permittivity. The principal indices are listed lowest first, and the birefringence is their spread.", "Tensors have x along a and y in the plane of a and b, and a Born tensor is that of the atom at its site's listed position, with a row for each direction of the field. An element's sites are numbered in the structure's order.", "The structure's stability wasn't tested in HSE06.", "The remaining notes are on the crystal's structure and ground state.", "r²SCAN+U can choose the wrong magnetic order, or give one to a crystal that really has none."], "caution": "Some of these results are doubtful; see the notes after them.", "structure": {"cell": {"a": 5.558, "b": 5.549, "c": 9.713, "beta": 125.36}, "sites": [["Sr", "2a", 0, 0.2252, 0], ["La", "2a", 0.4952, 0.2844, 0.5031], ["Fe", "2a", 0.7474, 0.244, 0.2502], ["Ru", "2a", 0.2458, 0.2495, 0.7506], ["O", "2a", 0.001, 0.4752, 0.7826], ["O", "2a", 0.0768, 0.0311, 0.2863], ["O", "2a", 0.4352, 0.477, 0.2214], ["O", "2a", 0.4986, 0.0376, 0.7125], ["O", "2a", 0.5541, 0.262, 1.002], ["O", "2a", 0.927, 0.2425, 0.4993]], "relaxed_in": "r²SCAN+U (U = 2.5 eV on Fe)", "starting_structure": "a calculated one from the Materials Project"}, "values": {"electronic_permittivity": 6.19, "refractive_index": 2.49, "principal_refractive_indices": [2.458, 2.489, 2.513], "birefringence": 0.055, "reflectance_below_the_gap": 0.182, "electronic_polarisability_Å3_per_formula_unit": 18.5, "electronic_permittivity_tensor": [[6.08, 0, -0.1], [0, 6.2, 0], [-0.1, 0, 6.28]], "born_charges_e": [{"site": "Sr", "mean": 2.55, "tensor": [[2.58, -0.01, -0.03], [0.22, 2.55, -0.07], [0.03, -0.05, 2.51]]}, {"site": "La", "mean": 4.28, "tensor": [[4.34, 0.11, -0.11], [0.54, 4.29, -0.04], [0.08, -0.15, 4.2]]}, {"site": "Fe", "mean": 5.16, "tensor": [[5.05, 0.46, 0.43], [-0.2, 5.18, -0.01], [-0.48, 0.05, 5.23]]}, {"site": "Ru", "mean": 4.63, "tensor": [[4.69, 1.1, -0.4], [0.82, 5.03, -0.21], [-0.13, -0.08, 4.17]]}, {"site": "O1", "mean": -2.67, "tensor": [[-3.19, 1.09, -0.18], [1.03, -3.0, -0.14], [-0.06, -0.12, -1.8]]}, {"site": "O2", "mean": -2.9, "tensor": [[-2.99, 1.28, 0], [1.38, -3.71, -0.45], [-0.1, -0.34, -2.0]]}, {"site": "O3", "mean": -2.85, "tensor": [[-3.17, 1.46, 0.35], [1.34, -3.35, -0.03], [0.34, -0.03, -2.02]]}, {"site": "O4", "mean": -2.77, "tensor": [[-3.24, 1.17, 0.22], [1.09, -3.26, 0.3], [0.43, 0.23, -1.8]]}, {"site": "O5", "mean": -2.69, "tensor": [[-1.69, -0.08, -0.19], [0.01, -2.13, 0.15], [-0.02, -0.06, -4.25]]}, {"site": "O6", "mean": -2.74, "tensor": [[-2.37, -0.02, -0.09], [-0.01, -1.6, -0.07], [-0.09, -0.08, -4.25]]}]}, "ground_state": {"method": "r²SCAN+U", "program": "dft", "energy_above_hull_meV_per_atom": 8, "magnetic_order": "antiferromagnetic"}, "notes_on_the_results": {"notes": ["Where the gap without exact exchange is narrow or closed, as it is here, HSE06's electronic permittivity can be far off.", "The remaining notes are on the crystal's structure and ground state.", "Against the structure on which the magnetic orders were first compared, the lowest one's relaxation shifts atoms by up to 0.05 Å.", "The crystal has moments on Ru, which has no U, and in our tests on such compounds the gap in r²SCAN+U was typically a third of HSE06's.", "The ground state leaves out spin–orbit coupling, which is strong on Ru, and can change or remove the moments, and with them the order and any gap."]}, "run_times": {"this_property": ["HSE06 single point (40 atoms, 16 k-points, spin-polarised): 18 min on 16 vCPUs (AMD EPYC).", "HSE06 DFPT permittivity and Born charges with their ground state (40 atoms, 16 k-points, further k-points of its own for the field's response, spin-polarised): 29 min on 32 vCPUs (Intel Xeon).", "Together these used 20 vCPU-hours."]}}